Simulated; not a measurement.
{"formula": "RbPbCuF6", "space_group": "Imma", "property": "Bader charges", "method": {"name": "r²SCAN+U (U = 3 eV on Cu), with Bader's analysis of the density", "program": "our DFT code", "known_error": "In our tests on over 100 crystals, our DFT code's and VASP's mean charges of an element differed by 0.01 e in the median, and by about 0.3 e at most, in perchlorates, where our DFT code's match a calculation with all the electrons."}, "notes": ["Sites are numbered by element in the order of the structure's list, and are given only where an element's atoms differ by 0.05 e or more.", "A Bader charge is not an oxidation state: in a salt it's usually smaller, and in an alloy it also counts how the atoms share the space.", "Our own script averages the atoms' charges, and gives any maximum of the density on a bond between two like atoms of a non-metal or metalloid to those atoms.", "The values leave out spin–orbit coupling.", "The remaining notes are on the crystal's structure and ground state.", "In our tests on five chlorides and bromides, the gap in r²SCAN with a U was up to 1.5 eV too narrow. We have tested no fluoride, whose gap may be several eV too narrow.", "r²SCAN+U can choose the wrong magnetic order, or give one to a crystal that really has none.", "Where Cu is beyond divalent, the gap and the moments can be false: r²SCAN with a U gave both to LaCuO₃, whose films are paramagnetic metals (Wang et al., arXiv:2504.07369, 2025)."], "caution": "The crystal's structure or ground state is in some doubt; see the notes after the results.", "structure": {"cell": {"a": 7.363, "b": 8.019, "c": 10.103}, "sites": [["Rb", "4e", 0, 0.25, 0.5919], ["Pb", "4a", 0, 0, 0], ["Cu", "4c", 0.25, 0.25, 0.25], ["F", "4e", 0, 0.25, 0.1979], ["F", "4e", 0, 0.25, 0.8708], ["F", "16j", 0.2137, 0.085, 0.3792]], "relaxed_in": "r²SCAN+U (U = 3 eV on Cu)", "starting_structure": "a calculated one from the Alexandria database"}, "values": {"mean_charges_e": {"Rb": 0.93, "Pb": 1.63, "Cu": 1.76, "F": -0.72}, "charges_of_unlike_sites_e": {"F1": -0.69, "F2": -0.81, "F3": -0.7}, "mean_basin_volumes_Å3": {"Rb": 27.4, "Pb": 20.9, "Cu": 7.0, "F": 15.4}}, "ground_state": {"method": "r²SCAN+U", "program": "our DFT code", "energy_above_hull_meV_per_atom": 98, "magnetic_order": "antiferromagnetic"}, "notes_on_the_results": {"notes": ["The remaining notes are on the crystal's structure and ground state.", "Against the structure on which the magnetic orders were first compared, the lowest one's relaxation strains the crystal by up to 1.8% and shifts atoms by up to 0.07 Å."]}, "run_times": {"this_property": ["Our DFT code, r²SCAN+U single point with Bader charges (18 atoms, 128 k-points, spin-polarised): 50 s on 16 vCPUs (Intel Xeon)."]}}